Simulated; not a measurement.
{"series": "on α-cristobalite SiO₂(101) with 4.9 single silanols per nm²: first ZnMe₂ binds at O–H and loses Me as CH₄; then H₂O replaces the grafted group's Me with OH, releasing CH₄; and in this step MCl₄ binds at the grafted group's O–H and loses Cl as HCl", "what_changes": "the central atom M", "about": "These values are gathered from the members' own records, and the series may have further members that aren't given here. A pair of members is compared in the methods that have both. The methods disagree on it if two put it in opposite orders, each by more than any stated margin, and it's otherwise too close to tell if one is within that margin. Signs are counted likewise. A percentage is null where the mean size is within the margin. Agreement between methods doesn't show that they're right.", "quantities": [{"quantity": "the saddle's energy from the gas, in eV", "methods_and_checks": [{"for": ["Si"], "about": "Plane-wave PAW DFT on slabs in VASP 6.6.1, with no zero-point terms. A learned potential proposed the structures, r²SCAN+rVV10 converged them, and any other method is a single point on those. This sort of step missed our check against measurements. Against 4 measured apparent activation energies, of silanes with silica's OH and of water with Al–CH₃, with zero-point terms added, r²SCAN+rVV10 was off by 0.27 eV on average (31% of their mean size), and too low in 2. On the same structures the error was 0.26 eV (30%) in HSE06-D3(BJ), 0.28 eV (33%) in rev-vdW-DF2, 0.48 eV (56%) in RPBE. Of 5 differences over 0.3 eV between those cases, r²SCAN+rVV10 had the right sign in 3, and was off by 0.45 eV (55%) on average. One reference was measured in supercritical CO₂, and one is our slope through two measured rates. No barrier of a metal precursor, or on a nitride, was checked. As a rough test of energies, one molecule's ligand exchanges in r²SCAN+rVV10 released this share of a whole cycle's measured heat, which includes the film's condensation: 72% for Al₂O₃. These checks, and any counts of repeated searches, are from calculations in our DFT code, another code. On our DFT code's structures for 81 cases, VASP's barriers and energies differed from that code's by a mean 0.016 eV in r²SCAN+rVV10 (1.4% of their mean size), by 0.009 eV or less in HSE06-D3(BJ) and RPBE (under 1%), and by 0.031 eV in rev-vdW-DF2 (3%). In the 38 quickest of 64 cases that were repeated whole, r²SCAN+rVV10's values differed by a median 0.013 eV (1%). But three of those searches ended with another path or site, and had values up to fourfold, or 1.5 eV, apart. RPBE has no dispersion term, so can put a state that dispersion binds, as it does a large adsorbed molecule, far too high. The methods' agreement is therefore also counted without it."}, {"for": ["Ti", "Zr"], "about": "Plane-wave PAW DFT on slabs in VASP 6.6.1, with no zero-point terms. A learned potential proposed the structures, r²SCAN+rVV10 converged them, and any other method is a single point on those. This sort of step missed our check against measurements. Against 4 measured apparent activation energies, of silanes with silica's OH and of water with Al–CH₃, with zero-point terms added, r²SCAN+rVV10 was off by 0.27 eV on average (31% of their mean size), and too low in 2. On the same structures the error was 0.26 eV (30%) in HSE06-D3(BJ), 0.28 eV (33%) in rev-vdW-DF2, 0.48 eV (56%) in RPBE. Of 5 differences over 0.3 eV between those cases, r²SCAN+rVV10 had the right sign in 3, and was off by 0.45 eV (55%) on average. One reference was measured in supercritical CO₂, and one is our slope through two measured rates. No barrier of a metal precursor, or on a nitride, was checked. As a rough test of energies, one molecule's ligand exchanges in r²SCAN+rVV10 released this share of a whole cycle's measured heat, which includes the film's condensation: 72% for Al₂O₃. These checks, and any counts of repeated searches, are from calculations in our DFT code, another code. On our DFT code's structures for 81 cases, VASP's barriers and energies differed from that code's by a mean 0.016 eV in r²SCAN+rVV10 (1.4% of their mean size), by 0.009 eV or less in HSE06-D3(BJ) and RPBE (under 1%), and by 0.031 eV in rev-vdW-DF2 (3%). In the 38 quickest of 64 cases that were repeated whole, r²SCAN+rVV10's values differed by a median 0.013 eV (1%). But three of those searches ended with another path or site, and had values up to fourfold, or 1.5 eV, apart. RPBE has no dispersion term, so can put a state that dispersion binds, as it does a large adsorbed molecule, far too high. The methods' agreement is therefore also counted without it. A value “on a cluster” is a hybrid's on the slab, corrected to the named method on a cluster that is cut from it, and so isn't independent of that hybrid's."}], "members": [{"member": "Si", "note": "Its own record lists a doubt. Its barrier is out of a deeper well, in which a bond has already changed. It counts from a metastable hydroxide, unlike some other steps on grafted hydroxides, so a difference from those can be that of their forms.", "r²SCAN+rVV10": -0.24, "HSE06-D3(BJ)": -0.21, "rev-vdW-DF2": -0.14, "RPBE": 0.53}, {"member": "Ti", "note": "Its own record lists a doubt. It counts from a metastable hydroxide, unlike some other steps on grafted hydroxides, so a difference from those can be that of their forms.", "r²SCAN+rVV10": -0.66, "HSE06-D3(BJ)": -0.7, "rev-vdW-DF2": -0.44, "RPBE": 0.54, "ωB97M-V on a cluster": -0.71}, {"member": "Zr", "note": "Its own record lists a doubt. Its largest rise ends at a product far above its lowest. It counts from a metastable hydroxide, unlike some other steps on grafted hydroxides, so a difference from those can be that of their forms. In the lowest product the silanols' H atoms are numbered otherwise than in the surface before the step, though only one has moved. In such a lowest product the bridging O usually keeps an H, and the graft can gain a further bond to the surface, which the value includes.", "r²SCAN+rVV10": -0.67, "HSE06-D3(BJ)": -0.72, "rev-vdW-DF2": -0.48, "RPBE": 0.32, "ωB97M-V on a cluster": -0.73}], "agreement": {"margin": 0.03, "all methods but RPBE and ωB97M-V on a cluster": {"on_each_member's_sign": {"agree": 3, "disagree": 0}, "on_each_pair's_order": {"agree": 2, "disagree": 0, "too_close_to_tell": 1}}, "all methods": {"on_each_member's_sign": {"agree": 0, "disagree": 3}, "on_each_pair's_order": {"agree": 1, "disagree": 0, "too_close_to_tell": 2}}, "HSE06-D3(BJ) against r²SCAN+rVV10": {"on_each_member's_sign": {"agree": 3, "disagree": 0}, "on_each_pair's_order": {"agree": 2, "disagree": 0, "too_close_to_tell": 1}, "mean_difference": -0.02, "mean_absolute_difference_as_percent_of_the_mean_size": 7.6, "mean_absolute_difference_in_changes_between_members_as_percent_of_their_mean_size": 18.6}, "rev-vdW-DF2 against r²SCAN+rVV10": {"on_each_member's_sign": {"agree": 3, "disagree": 0}, "on_each_pair's_order": {"agree": 2, "disagree": 0, "too_close_to_tell": 1}, "mean_difference": 0.17, "mean_absolute_difference_as_percent_of_the_mean_size": 32.5, "mean_absolute_difference_in_changes_between_members_as_percent_of_their_mean_size": 27.9}, "RPBE against r²SCAN+rVV10": {"on_each_member's_sign": {"agree": 0, "disagree": 3}, "on_each_pair's_order": {"agree": 1, "disagree": 0, "too_close_to_tell": 2}, "mean_difference": 0.987, "mean_absolute_difference_as_percent_of_the_mean_size": 188.5, "mean_absolute_difference_in_changes_between_members_as_percent_of_their_mean_size": 100.0}, "ωB97M-V on a cluster against r²SCAN+rVV10": {"on_each_member's_sign": {"agree": 2, "disagree": 0}, "on_each_pair's_order": {"agree": 0, "disagree": 0, "too_close_to_tell": 1}, "mean_difference": -0.055, "mean_absolute_difference_as_percent_of_the_mean_size": 8.3, "mean_absolute_difference_in_changes_between_members_as_percent_of_their_mean_size": null}}}, {"quantity": "the adsorption energy, in eV", "methods_and_checks": [{"for": ["Si"], "about": "Plane-wave PAW DFT on slabs in VASP 6.6.1, with no zero-point terms. A learned potential proposed the structures, r²SCAN+rVV10 converged them, and any other method is a single point on those. This sort of step missed our check against measurements. Against 4 measured apparent activation energies, of silanes with silica's OH and of water with Al–CH₃, with zero-point terms added, r²SCAN+rVV10 was off by 0.27 eV on average (31% of their mean size), and too low in 2. On the same structures the error was 0.26 eV (30%) in HSE06-D3(BJ), 0.28 eV (33%) in rev-vdW-DF2, 0.48 eV (56%) in RPBE. Of 5 differences over 0.3 eV between those cases, r²SCAN+rVV10 had the right sign in 3, and was off by 0.45 eV (55%) on average. One reference was measured in supercritical CO₂, and one is our slope through two measured rates. No barrier of a metal precursor, or on a nitride, was checked. As a rough test of energies, one molecule's ligand exchanges in r²SCAN+rVV10 released this share of a whole cycle's measured heat, which includes the film's condensation: 72% for Al₂O₃. These checks, and any counts of repeated searches, are from calculations in our DFT code, another code. On our DFT code's structures for 81 cases, VASP's barriers and energies differed from that code's by a mean 0.016 eV in r²SCAN+rVV10 (1.4% of their mean size), by 0.009 eV or less in HSE06-D3(BJ) and RPBE (under 1%), and by 0.031 eV in rev-vdW-DF2 (3%). In the 38 quickest of 64 cases that were repeated whole, r²SCAN+rVV10's values differed by a median 0.013 eV (1%). But three of those searches ended with another path or site, and had values up to fourfold, or 1.5 eV, apart. RPBE has no dispersion term, so can put a state that dispersion binds, as it does a large adsorbed molecule, far too high. The methods' agreement is therefore also counted without it."}, {"for": ["Zr"], "about": "Plane-wave PAW DFT on slabs in VASP 6.6.1, with no zero-point terms. A learned potential proposed the structures, r²SCAN+rVV10 converged them, and any other method is a single point on those. This sort of step missed our check against measurements. Against 4 measured apparent activation energies, of silanes with silica's OH and of water with Al–CH₃, with zero-point terms added, r²SCAN+rVV10 was off by 0.27 eV on average (31% of their mean size), and too low in 2. On the same structures the error was 0.26 eV (30%) in HSE06-D3(BJ), 0.28 eV (33%) in rev-vdW-DF2, 0.48 eV (56%) in RPBE. Of 5 differences over 0.3 eV between those cases, r²SCAN+rVV10 had the right sign in 3, and was off by 0.45 eV (55%) on average. One reference was measured in supercritical CO₂, and one is our slope through two measured rates. No barrier of a metal precursor, or on a nitride, was checked. As a rough test of energies, one molecule's ligand exchanges in r²SCAN+rVV10 released this share of a whole cycle's measured heat, which includes the film's condensation: 72% for Al₂O₃. These checks, and any counts of repeated searches, are from calculations in our DFT code, another code. On our DFT code's structures for 81 cases, VASP's barriers and energies differed from that code's by a mean 0.016 eV in r²SCAN+rVV10 (1.4% of their mean size), by 0.009 eV or less in HSE06-D3(BJ) and RPBE (under 1%), and by 0.031 eV in rev-vdW-DF2 (3%). In the 38 quickest of 64 cases that were repeated whole, r²SCAN+rVV10's values differed by a median 0.013 eV (1%). But three of those searches ended with another path or site, and had values up to fourfold, or 1.5 eV, apart. RPBE has no dispersion term, so can put a state that dispersion binds, as it does a large adsorbed molecule, far too high. The methods' agreement is therefore also counted without it. A value “on a cluster” is a hybrid's on the slab, corrected to the named method on a cluster that is cut from it, and so isn't independent of that hybrid's."}], "members": [{"member": "Si", "note": "Its own record lists a doubt. Its barrier is out of a deeper well, in which a bond has already changed. It counts from a metastable hydroxide, unlike some other steps on grafted hydroxides, so a difference from those can be that of their forms.", "r²SCAN+rVV10": -0.47, "HSE06-D3(BJ)": -0.53, "rev-vdW-DF2": -0.42, "RPBE": 0.29}, {"member": "Zr", "note": "Its own record lists a doubt. Its largest rise ends at a product far above its lowest. It counts from a metastable hydroxide, unlike some other steps on grafted hydroxides, so a difference from those can be that of their forms. In the lowest product the silanols' H atoms are numbered otherwise than in the surface before the step, though only one has moved. In such a lowest product the bridging O usually keeps an H, and the graft can gain a further bond to the surface, which the value includes.", "r²SCAN+rVV10": -1.89, "HSE06-D3(BJ)": -1.91, "rev-vdW-DF2": -1.53, "RPBE": -0.49, "ωB97M-V on a cluster": -2.14}], "agreement": {"margin": 0.03, "all methods but RPBE and ωB97M-V on a cluster": {"on_each_member's_sign": {"agree": 2, "disagree": 0}, "on_each_pair's_order": {"agree": 1, "disagree": 0}}, "all methods": {"on_each_member's_sign": {"agree": 1, "disagree": 1}, "on_each_pair's_order": {"agree": 1, "disagree": 0}}, "HSE06-D3(BJ) against r²SCAN+rVV10": {"on_each_member's_sign": {"agree": 2, "disagree": 0}, "on_each_pair's_order": {"agree": 1, "disagree": 0}, "mean_difference": -0.04, "mean_absolute_difference_as_percent_of_the_mean_size": 3.4, "mean_absolute_difference_in_changes_between_members_as_percent_of_their_mean_size": 2.8}, "rev-vdW-DF2 against r²SCAN+rVV10": {"on_each_member's_sign": {"agree": 2, "disagree": 0}, "on_each_pair's_order": {"agree": 1, "disagree": 0}, "mean_difference": 0.205, "mean_absolute_difference_as_percent_of_the_mean_size": 17.4, "mean_absolute_difference_in_changes_between_members_as_percent_of_their_mean_size": 21.8}, "RPBE against r²SCAN+rVV10": {"on_each_member's_sign": {"agree": 1, "disagree": 1}, "on_each_pair's_order": {"agree": 1, "disagree": 0}, "mean_difference": 1.08, "mean_absolute_difference_as_percent_of_the_mean_size": 91.5, "mean_absolute_difference_in_changes_between_members_as_percent_of_their_mean_size": 45.1}}}, {"quantity": "the reaction energy, in eV", "methods_and_checks": [{"for": ["Si"], "about": "Plane-wave PAW DFT on slabs in VASP 6.6.1, with no zero-point terms. A learned potential proposed the structures, r²SCAN+rVV10 converged them, and any other method is a single point on those. This sort of step missed our check against measurements. Against 4 measured apparent activation energies, of silanes with silica's OH and of water with Al–CH₃, with zero-point terms added, r²SCAN+rVV10 was off by 0.27 eV on average (31% of their mean size), and too low in 2. On the same structures the error was 0.26 eV (30%) in HSE06-D3(BJ), 0.28 eV (33%) in rev-vdW-DF2, 0.48 eV (56%) in RPBE. Of 5 differences over 0.3 eV between those cases, r²SCAN+rVV10 had the right sign in 3, and was off by 0.45 eV (55%) on average. One reference was measured in supercritical CO₂, and one is our slope through two measured rates. No barrier of a metal precursor, or on a nitride, was checked. As a rough test of energies, one molecule's ligand exchanges in r²SCAN+rVV10 released this share of a whole cycle's measured heat, which includes the film's condensation: 72% for Al₂O₃. These checks, and any counts of repeated searches, are from calculations in our DFT code, another code. On our DFT code's structures for 81 cases, VASP's barriers and energies differed from that code's by a mean 0.016 eV in r²SCAN+rVV10 (1.4% of their mean size), by 0.009 eV or less in HSE06-D3(BJ) and RPBE (under 1%), and by 0.031 eV in rev-vdW-DF2 (3%). In the 38 quickest of 64 cases that were repeated whole, r²SCAN+rVV10's values differed by a median 0.013 eV (1%). But three of those searches ended with another path or site, and had values up to fourfold, or 1.5 eV, apart. RPBE has no dispersion term, so can put a state that dispersion binds, as it does a large adsorbed molecule, far too high. The methods' agreement is therefore also counted without it."}, {"for": ["Ti", "Zr"], "about": "Plane-wave PAW DFT on slabs in VASP 6.6.1, with no zero-point terms. A learned potential proposed the structures, r²SCAN+rVV10 converged them, and any other method is a single point on those. This sort of step missed our check against measurements. Against 4 measured apparent activation energies, of silanes with silica's OH and of water with Al–CH₃, with zero-point terms added, r²SCAN+rVV10 was off by 0.27 eV on average (31% of their mean size), and too low in 2. On the same structures the error was 0.26 eV (30%) in HSE06-D3(BJ), 0.28 eV (33%) in rev-vdW-DF2, 0.48 eV (56%) in RPBE. Of 5 differences over 0.3 eV between those cases, r²SCAN+rVV10 had the right sign in 3, and was off by 0.45 eV (55%) on average. One reference was measured in supercritical CO₂, and one is our slope through two measured rates. No barrier of a metal precursor, or on a nitride, was checked. As a rough test of energies, one molecule's ligand exchanges in r²SCAN+rVV10 released this share of a whole cycle's measured heat, which includes the film's condensation: 72% for Al₂O₃. These checks, and any counts of repeated searches, are from calculations in our DFT code, another code. On our DFT code's structures for 81 cases, VASP's barriers and energies differed from that code's by a mean 0.016 eV in r²SCAN+rVV10 (1.4% of their mean size), by 0.009 eV or less in HSE06-D3(BJ) and RPBE (under 1%), and by 0.031 eV in rev-vdW-DF2 (3%). In the 38 quickest of 64 cases that were repeated whole, r²SCAN+rVV10's values differed by a median 0.013 eV (1%). But three of those searches ended with another path or site, and had values up to fourfold, or 1.5 eV, apart. RPBE has no dispersion term, so can put a state that dispersion binds, as it does a large adsorbed molecule, far too high. The methods' agreement is therefore also counted without it. A value “on a cluster” is a hybrid's on the slab, corrected to the named method on a cluster that is cut from it, and so isn't independent of that hybrid's."}], "members": [{"member": "Si", "note": "Its own record lists a doubt. Its barrier is out of a deeper well, in which a bond has already changed. It counts from a metastable hydroxide, unlike some other steps on grafted hydroxides, so a difference from those can be that of their forms.", "r²SCAN+rVV10": -0.71, "HSE06-D3(BJ)": -0.77, "rev-vdW-DF2": -0.55, "RPBE": -0.18}, {"member": "Ti", "note": "Its own record lists a doubt. It counts from a metastable hydroxide, unlike some other steps on grafted hydroxides, so a difference from those can be that of their forms.", "r²SCAN+rVV10": -0.64, "HSE06-D3(BJ)": -0.79, "rev-vdW-DF2": -0.49, "RPBE": -0.18}, {"member": "Zr", "note": "Its own record lists a doubt. Its largest rise ends at a product far above its lowest. It counts from a metastable hydroxide, unlike some other steps on grafted hydroxides, so a difference from those can be that of their forms. In the lowest product the silanols' H atoms are numbered otherwise than in the surface before the step, though only one has moved. In such a lowest product the bridging O usually keeps an H, and the graft can gain a further bond to the surface, which the value includes.", "r²SCAN+rVV10": -1.05, "HSE06-D3(BJ)": -1.13, "rev-vdW-DF2": -0.84, "RPBE": -0.23}], "agreement": {"margin": 0.03, "all methods but RPBE": {"on_each_member's_sign": {"agree": 3, "disagree": 0}, "on_each_pair's_order": {"agree": 2, "disagree": 0, "too_close_to_tell": 1}}, "all methods": {"on_each_member's_sign": {"agree": 3, "disagree": 0}, "on_each_pair's_order": {"agree": 2, "disagree": 0, "too_close_to_tell": 1}}, "HSE06-D3(BJ) against r²SCAN+rVV10": {"on_each_member's_sign": {"agree": 3, "disagree": 0}, "on_each_pair's_order": {"agree": 2, "disagree": 0, "too_close_to_tell": 1}, "mean_difference": -0.0967, "mean_absolute_difference_as_percent_of_the_mean_size": 12.1, "mean_absolute_difference_in_changes_between_members_as_percent_of_their_mean_size": 22.0}, "rev-vdW-DF2 against r²SCAN+rVV10": {"on_each_member's_sign": {"agree": 3, "disagree": 0}, "on_each_pair's_order": {"agree": 3, "disagree": 0}, "mean_difference": 0.173, "mean_absolute_difference_as_percent_of_the_mean_size": 21.7, "mean_absolute_difference_in_changes_between_members_as_percent_of_their_mean_size": 14.6}, "RPBE against r²SCAN+rVV10": {"on_each_member's_sign": {"agree": 3, "disagree": 0}, "on_each_pair's_order": {"agree": 2, "disagree": 0, "too_close_to_tell": 1}, "mean_difference": 0.603, "mean_absolute_difference_as_percent_of_the_mean_size": 75.4, "mean_absolute_difference_in_changes_between_members_as_percent_of_their_mean_size": 87.8}}}]}